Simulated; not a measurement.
{"series": "Ions by the loss of F from MFI3, in the gas", "what_changes": "the central atom, M", "about": "These values are gathered from the members' own records, and the series may have further members that aren't given here. A pair of members is compared in the methods that have both. The methods disagree on it if two put it in opposite orders, each by more than any stated margin, and it's otherwise too close to tell if one is within that margin. Signs are counted likewise. A percentage is null where the mean size is within the margin. Agreement between methods doesn't show that they're right.", "quantities": [{"quantity": "the threshold at 0 K of dissociative attachment, with the electron on what is lost, in eV", "methods_and_checks": ["A threshold is the least energy that an electron has to bring for the parts at rest, with no barrier or resonance calculated, and a negative one means that the step gives out energy. Single points in PySCF, in a triple-zeta basis with diffuse functions (quadruple zeta for CCSD(T)), on ωB97X-D3(BJ) structures, with a shared spin–orbit shift and, unless the value is vertical, zero-point energy. A member may never have been made. Each ion has the lowest form that any start reached. Other isomers weren't searched for, and may lie lower. Thresholds of attachment aren't checked against measurements."], "members": [{"member": "e⁻ + CFI3 → CI3 + F⁻", "ωB97M-V": 0.94, "PBE0-D3(BJ)": 0.86, "r²SCAN-D4": 0.82, "B2GP-PLYP-D3(BJ)": 0.77, "CCSD(T)": 0.81}, {"member": "e⁻ + SiFI3 → SiI3 + F⁻", "ωB97M-V": 2.85, "PBE0-D3(BJ)": 2.65, "r²SCAN-D4": 2.69, "B2GP-PLYP-D3(BJ)": 2.69, "CCSD(T)": 2.82}, {"member": "e⁻ + GeFI3 → GeI3 + F⁻", "ωB97M-V": 1.44, "PBE0-D3(BJ)": 1.37, "r²SCAN-D4": 1.39, "B2GP-PLYP-D3(BJ)": 1.4, "CCSD(T)": 1.51}, {"member": "e⁻ + SnFI3 → SnI3 + F⁻", "ωB97M-V": 1.14, "PBE0-D3(BJ)": 1.05, "r²SCAN-D4": 1.1, "B2GP-PLYP-D3(BJ)": 1.02, "CCSD(T)": 1.19}], "agreement": {"margin": 0.05, "all methods": {"on_each_member's_sign": {"agree": 4, "disagree": 0}, "on_each_pair's_order": {"agree": 6, "disagree": 0}}, "PBE0-D3(BJ) against ωB97M-V": {"on_each_member's_sign": {"agree": 4, "disagree": 0}, "on_each_pair's_order": {"agree": 6, "disagree": 0}, "mean_difference": -0.11, "mean_absolute_difference_as_percent_of_the_mean_size": 6.9, "mean_absolute_difference_in_changes_between_members_as_percent_of_their_mean_size": 6.6}, "r²SCAN-D4 against ωB97M-V": {"on_each_member's_sign": {"agree": 4, "disagree": 0}, "on_each_pair's_order": {"agree": 6, "disagree": 0}, "mean_difference": -0.0925, "mean_absolute_difference_as_percent_of_the_mean_size": 5.8, "mean_absolute_difference_in_changes_between_members_as_percent_of_their_mean_size": 7.1}, "B2GP-PLYP-D3(BJ) against ωB97M-V": {"on_each_member's_sign": {"agree": 4, "disagree": 0}, "on_each_pair's_order": {"agree": 6, "disagree": 0}, "mean_difference": -0.122, "mean_absolute_difference_as_percent_of_the_mean_size": 7.7, "mean_absolute_difference_in_changes_between_members_as_percent_of_their_mean_size": 7.1}, "CCSD(T) against ωB97M-V": {"on_each_member's_sign": {"agree": 4, "disagree": 0}, "on_each_pair's_order": {"agree": 6, "disagree": 0}, "mean_difference": -0.01, "mean_absolute_difference_as_percent_of_the_mean_size": 4.4, "mean_absolute_difference_in_changes_between_members_as_percent_of_their_mean_size": 11.3}}}, {"quantity": "the threshold at 0 K of dissociative ionisation, in eV", "methods_and_checks": ["A threshold is the least energy that an electron has to bring for the parts at rest, with no barrier or resonance calculated, and a negative one means that the step gives out energy. Single points in PySCF, in a triple-zeta basis with diffuse functions (quadruple zeta for CCSD(T)), on ωB97X-D3(BJ) structures, with a shared spin–orbit shift and, unless the value is vertical, zero-point energy. A member may never have been made. Each ion has the lowest form that any start reached. Other isomers weren't searched for, and may lie lower. The check that follows covers only the members that are marked as within it. On 16 measured thresholds of dissociative ionisation (of halomethanes, three hydrides and three carbonyls), ωB97M-V is off by a mean of 0.25 eV (2.1%), which passes the limit of 3% that was set beforehand, as do its trends."], "members": [{"member": "e⁻ + CFI3 → CI3⁺ + F + 2 e⁻", "note": "It's within the check.", "ωB97M-V": 11.81, "PBE0-D3(BJ)": 11.56, "r²SCAN-D4": 11.55, "B2GP-PLYP-D3(BJ)": 11.47, "CCSD(T)": 11.62}, {"member": "e⁻ + SiFI3 → SiI3⁺ + F + 2 e⁻", "ωB97M-V": 13.4, "PBE0-D3(BJ)": 13.17, "r²SCAN-D4": 13.28, "B2GP-PLYP-D3(BJ)": 13.22, "CCSD(T)": 13.36}, {"member": "e⁻ + GeFI3 → GeI3⁺ + F + 2 e⁻", "ωB97M-V": 12.43, "PBE0-D3(BJ)": 12.22, "r²SCAN-D4": 12.35, "B2GP-PLYP-D3(BJ)": 12.27, "CCSD(T)": 12.4}, {"member": "e⁻ + SnFI3 → SnI3⁺ + F + 2 e⁻", "ωB97M-V": 12.21, "PBE0-D3(BJ)": 11.98, "r²SCAN-D4": 12.16, "B2GP-PLYP-D3(BJ)": 12.02, "CCSD(T)": 12.18}], "agreement": {"margin": 0.05, "all methods": {"on_each_member's_sign": {"agree": 4, "disagree": 0}, "on_each_pair's_order": {"agree": 6, "disagree": 0}}, "PBE0-D3(BJ) against ωB97M-V": {"on_each_member's_sign": {"agree": 4, "disagree": 0}, "on_each_pair's_order": {"agree": 6, "disagree": 0}, "mean_difference": -0.23, "mean_absolute_difference_as_percent_of_the_mean_size": 1.8, "mean_absolute_difference_in_changes_between_members_as_percent_of_their_mean_size": 2.4}, "r²SCAN-D4 against ωB97M-V": {"on_each_member's_sign": {"agree": 4, "disagree": 0}, "on_each_pair's_order": {"agree": 6, "disagree": 0}, "mean_difference": -0.128, "mean_absolute_difference_as_percent_of_the_mean_size": 1.0, "mean_absolute_difference_in_changes_between_members_as_percent_of_their_mean_size": 13.4}, "B2GP-PLYP-D3(BJ) against ωB97M-V": {"on_each_member's_sign": {"agree": 4, "disagree": 0}, "on_each_pair's_order": {"agree": 6, "disagree": 0}, "mean_difference": -0.218, "mean_absolute_difference_as_percent_of_the_mean_size": 1.7, "mean_absolute_difference_in_changes_between_members_as_percent_of_their_mean_size": 11.0}, "CCSD(T) against ωB97M-V": {"on_each_member's_sign": {"agree": 4, "disagree": 0}, "on_each_pair's_order": {"agree": 6, "disagree": 0}, "mean_difference": -0.0725, "mean_absolute_difference_as_percent_of_the_mean_size": 0.6, "mean_absolute_difference_in_changes_between_members_as_percent_of_their_mean_size": 9.8}}}, {"quantity": "the threshold at 0 K of dissociative attachment, with the electron on what remains, in eV", "methods_and_checks": ["A threshold is the least energy that an electron has to bring for the parts at rest, with no barrier or resonance calculated, and a negative one means that the step gives out energy. Single points in PySCF, in a triple-zeta basis with diffuse functions (quadruple zeta for CCSD(T)), on ωB97X-D3(BJ) structures, with a shared spin–orbit shift and, unless the value is vertical, zero-point energy. A member may never have been made. Each ion has the lowest form that any start reached. Other isomers weren't searched for, and may lie lower. Thresholds of attachment aren't checked against measurements."], "members": [{"member": "e⁻ + CFI3 → CI3⁻ + F", "ωB97M-V": 1.9, "PBE0-D3(BJ)": 1.76, "r²SCAN-D4": 1.71, "B2GP-PLYP-D3(BJ)": 1.74, "CCSD(T)": 1.69}, {"member": "e⁻ + SiFI3 → SiI3⁻ + F", "ωB97M-V": 2.83, "PBE0-D3(BJ)": 2.75, "r²SCAN-D4": 2.93, "B2GP-PLYP-D3(BJ)": 2.89, "CCSD(T)": 2.91}, {"member": "e⁻ + GeFI3 → GeI3⁻ + F", "ωB97M-V": 0.96, "PBE0-D3(BJ)": 0.92, "r²SCAN-D4": 1.05, "B2GP-PLYP-D3(BJ)": 1.06, "CCSD(T)": 1.09}, {"member": "e⁻ + SnFI3 → SnI3⁻ + F", "ωB97M-V": 0.56, "PBE0-D3(BJ)": 0.47, "r²SCAN-D4": 0.62, "B2GP-PLYP-D3(BJ)": 0.5, "CCSD(T)": 0.63}], "agreement": {"margin": 0.05, "all methods": {"on_each_member's_sign": {"agree": 4, "disagree": 0}, "on_each_pair's_order": {"agree": 6, "disagree": 0}}, "PBE0-D3(BJ) against ωB97M-V": {"on_each_member's_sign": {"agree": 4, "disagree": 0}, "on_each_pair's_order": {"agree": 6, "disagree": 0}, "mean_difference": -0.0875, "mean_absolute_difference_as_percent_of_the_mean_size": 5.6, "mean_absolute_difference_in_changes_between_members_as_percent_of_their_mean_size": 4.0}, "r²SCAN-D4 against ωB97M-V": {"on_each_member's_sign": {"agree": 4, "disagree": 0}, "on_each_pair's_order": {"agree": 6, "disagree": 0}, "mean_difference": 0.015, "mean_absolute_difference_as_percent_of_the_mean_size": 7.0, "mean_absolute_difference_in_changes_between_members_as_percent_of_their_mean_size": 11.6}, "B2GP-PLYP-D3(BJ) against ωB97M-V": {"on_each_member's_sign": {"agree": 4, "disagree": 0}, "on_each_pair's_order": {"agree": 6, "disagree": 0}, "mean_difference": -0.015, "mean_absolute_difference_as_percent_of_the_mean_size": 6.1, "mean_absolute_difference_in_changes_between_members_as_percent_of_their_mean_size": 11.6}, "CCSD(T) against ωB97M-V": {"on_each_member's_sign": {"agree": 4, "disagree": 0}, "on_each_pair's_order": {"agree": 6, "disagree": 0}, "mean_difference": 0.0175, "mean_absolute_difference_as_percent_of_the_mean_size": 7.8, "mean_absolute_difference_in_changes_between_members_as_percent_of_their_mean_size": 13.3}}}]}